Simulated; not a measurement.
{"material": "amorphous Ge₄₄S₃₂Te₂₄", "family": "selector and phase-change alloys", "design": {"base": "Ge", "second": "Te", "second_percent": 24, "third": "S", "third_percent": 32, "fourth": null, "fourth_percent": 0}, "nominal_atomic_percent": {"Ge": 44.0, "S": 32.0, "Te": 24.0}, "method": "One cell of this glass, which learned potentials quenched from the melt and DFT then relaxed. One cell's values scatter about the glass's. The melts were cooled under a load, which was chosen to bring six trial glasses near their measured densities. So fast a quench leaves more disorder than a real glass has, and the composition may really crystallise or unmix. VASP then calculated the cells in r²SCAN+rVV10 at one k-point, without spin. A cell counts as relaxed if no force is over 0.15 eV/Å. A learned potential proposes how the ions follow a strain or a field, and directions in which it slides are pinned. That can leave one cell's modulus a fifth too high. The moduli are Voigt's averages, an upper bound. Neighbours are counted within 0.4 Å of the sum of their covalent radii but not across four-membered rings, and their means are over the atoms. The mean bond length averages each kind of bond's median. The formation energy is from the elements' crystals and molecules, whose runs had their own cutoff and k-meshes, with no correction. The electrons' responses are plain r²SCAN's. The spectrum is of independent electrons on a finer mesh, with the empty bands raised by HSE06's shift. Tauc's line is fitted where α is 100,000 to 400,000 per cm. The index is at 1550 nm, from that spectrum alone. The index leaves out the defects' absorption, below the Tauc gap or under 0.25 eV in r²SCAN. A nearly gapless cell's index can be a fifth from the others'.", "check_against_measurements": {"summary": "Against measurements on chalcogenide films and glasses, this method's mean error, and its root-mean-square error in a change, were: density 3% low and 4% (32 cases, and 1 with no value); Young's modulus 14% low and 20% (32 cases); index 7% high and 11% (18 cases); dielectric constant κ 4% high and 24% (8 cases, and 2 with no value); Tauc gap 22% low and 29% (27 cases). Over amorphous materials of all sorts, they were 1% high and 2% for 50 bond lengths, and 1% high and 13% for 53 coordination numbers. Between like materials the Tauc gap did no better than predicting no change. There were too few cases to judge dielectric constant κ. No formation energy or thermal conductivity was compared.", "properties": {"density": {"bar": "met", "least_change_taken_as_resolved": "10%"}, "Young's modulus": {"bar": "missed, with an error in a change of 20%, against a bar of 13% and 44% for predicting no change", "least_change_taken_as_resolved": "22%"}, "refractive index": {"bar": "missed, with an error in a change of 11%, against a bar of 3.5% and 22% for predicting no change", "least_change_taken_as_resolved": "13%"}, "mean bond length": {"bar": "missed, with an error in a change of 2.7% among films, against a bar of 2% and 22% for predicting no change", "least_change_taken_as_resolved": "4%"}, "mean coordination number": {"bar": "missed, with an error in a change of 13% (15% among films), against a bar of 10% and 69% for predicting no change", "least_change_taken_as_resolved": "17%"}}, "failed": {"Tauc gap, between like materials": "an error in a change of 29%, against a bar of 9% and 24% for predicting no change"}}, "atoms_in_the_cell": {"Ge": 44, "S": 32, "Te": 24}, "density_g_per_cm3": 4.394, "youngs_modulus_gpa": 24.259, "mean_coordination": 2.86, "mean_bond_length_angstrom": 2.48, "formation_energy_ev_per_atom": -0.087, "bulk_modulus_gpa": 20.452, "shear_modulus_gpa": 9.314, "failures": [], "structure_from_the_learned_potential": {"cubic_cell_side_angstrom": 13.963, "positions_angstrom": {"Ge": [[7.382, 7.75, 9.132], [1.188, 6.763, 10.652], [12.343, 0.247, 6.557], [9.223, 6.975, 13.054], [9.988, 9.309, 1.581], [2.117, 8.796, 2.06], [10.878, 3.024, 9.938], [13.666, 13.513, 0.218], [12.811, 5.276, 6.032], [0.555, 8.36, 6.719], [6.951, 12.297, 11.813], [0.031, 13.7, 10.752], [7.916, 10.571, 4.201], [11.852, 4.659, 1.815], [12.825, 1.828, 13.358], [13.79, 1.618, 3.185], [6.955, 1.572, 4.414], [1.498, 2.548, 13.147], [11.338, 6.638, 9.177], [0.273, 9.612, 13.058], [8.586, 3.577, 1.782], [4.43, 0.341, 1.222], [11.676, 12.822, 3.685], [9.034, 12.746, 10.438], [1.73, 12.501, 4.562], [5.661, 9.678, 9.266], [6.233, 7.725, 5.805], [6.669, 5.799, 10.49], [5.876, 12.284, 6.59], [11.777, 11.992, 13.578], [3.323, 12.994, 9.022], [3.393, 8.932, 8.231], [6.394, 3.727, 6.998], [6.377, 4.237, 13.421], [12.784, 8.902, 3.324], [8.033, 2.66, 12.242], [6.483, 0.803, 13.569], [0.096, 1.727, 7.795], [1.578, 5.33, 3.845], [5.139, 8.928, 2.725], [1.9, 12.841, 13.213], [10.129, 13.307, 7.298], [3.806, 1.22, 5.263], [4.278, 5.177, 10.636]], "S": [[8.182, 1.498, 2.401], [3.266, 9.614, 3.791], [6.58, 4.595, 1.634], [10.554, 11.497, 1.465], [4.272, 7.344, 6.772], [8.009, 4.064, 10.215], [6.488, 10.701, 2.471], [2.202, 0.719, 11.839], [1.024, 13.584, 8.627], [9.475, 9.08, 3.768], [9.946, 4.664, 3.146], [9.531, 3.707, 13.708], [8.188, 2.814, 5.926], [3.375, 7.268, 10.45], [12.105, 10.051, 12.497], [0.679, 10.317, 1.217], [6.141, 7.164, 3.668], [6.448, 11.72, 8.795], [1.6, 0.767, 5.361], [6.838, 6.454, 12.66], [0.606, 7.32, 2.854], [7.493, 12.759, 13.931], [11.655, 7.875, 1.563], [13.313, 4.402, 3.953], [12.061, 2.216, 1.528], [12.883, 1.638, 9.851], [11.743, 1.157, 4.57], [6.929, 9.851, 6.079], [3.652, 12.307, 0.47], [13.886, 13.26, 2.466], [5.607, 0.069, 11.496], [8.377, 8.886, 0.175]], "Te": [[3.268, 11.399, 6.804], [3.705, 4.398, 13.08], [11.911, 5.146, 11.338], [8.1, 6.344, 6.97], [9.538, 8.297, 10.554], [13.17, 11.766, 5.854], [4.942, 0.815, 7.584], [8.565, 0.77, 8.813], [4.728, 3.551, 4.643], [0.663, 4.266, 10.183], [10.417, 11.22, 8.799], [1.368, 5.718, 6.586], [11.19, 3.656, 7.258], [1.885, 10.887, 11.461], [4.7, 13.306, 3.691], [0.588, 7.066, 13.151], [5.898, 9.915, 11.831], [10.618, 13.884, 12.23], [4.025, 7.978, 0.581], [3.251, 3.524, 9.034], [2.493, 2.086, 1.65], [11.939, 7.721, 5.771], [13.593, 8.399, 9.317], [8.809, 12.961, 4.932]]}}, "structure_relaxed_by_dft": {"cubic_cell_side_angstrom": 14.015, "positions_angstrom": {"Ge": [[7.458, 7.837, 9.103], [1.206, 6.839, 10.626], [12.369, 0.155, 6.587], [9.273, 6.911, 13.057], [9.958, 9.267, 1.554], [2.107, 8.873, 2.099], [10.869, 3.0, 10.135], [13.721, 13.505, 0.266], [12.707, 5.396, 6.037], [0.585, 8.387, 6.647], [7.006, 12.383, 11.892], [0.113, 13.757, 10.731], [7.923, 10.488, 4.221], [11.802, 4.563, 1.754], [12.834, 1.775, 13.455], [13.742, 1.532, 3.216], [6.986, 1.613, 4.544], [1.542, 2.616, 13.159], [11.423, 6.704, 9.233], [0.293, 9.662, 13.12], [8.561, 3.557, 1.768], [4.434, 0.447, 1.27], [11.877, 12.363, 3.858], [9.131, 12.851, 10.528], [1.948, 12.592, 4.582], [5.761, 9.758, 9.274], [6.18, 7.741, 5.778], [6.706, 5.853, 10.38], [6.014, 12.499, 6.687], [11.814, 11.988, 13.679], [3.283, 13.038, 9.136], [3.484, 9.058, 8.252], [6.517, 3.865, 7.053], [6.455, 4.223, 13.327], [12.774, 9.05, 3.24], [8.106, 2.618, 12.201], [6.563, 0.84, 13.669], [13.692, 2.043, 7.737], [1.431, 5.323, 3.858], [5.164, 8.941, 2.679], [1.942, 12.93, 13.311], [10.171, 13.286, 7.338], [3.823, 1.255, 5.369], [4.321, 5.223, 10.573]], "S": [[8.135, 1.505, 2.475], [3.318, 9.693, 3.782], [6.569, 4.577, 1.515], [10.455, 11.478, 1.402], [4.253, 7.361, 6.802], [7.984, 4.091, 10.045], [6.556, 10.69, 2.448], [2.26, 0.715, 11.912], [1.137, 13.816, 8.691], [9.44, 8.951, 3.734], [9.915, 4.695, 3.106], [9.587, 3.627, 13.782], [8.281, 2.945, 5.942], [3.4, 7.319, 10.425], [12.174, 10.082, 12.518], [0.636, 10.382, 1.246], [6.082, 7.132, 3.65], [6.633, 11.769, 8.83], [1.646, 0.802, 5.408], [6.89, 6.437, 12.587], [0.585, 7.437, 2.94], [7.45, 12.778, 0.039], [11.7, 7.904, 1.522], [13.204, 4.462, 3.984], [12.013, 2.072, 1.567], [12.854, 1.621, 9.903], [11.714, 0.736, 4.492], [6.777, 9.882, 6.045], [3.685, 12.419, 0.532], [14.009, 13.281, 2.498], [5.704, 0.145, 11.54], [8.361, 8.787, 0.151]], "Te": [[3.416, 11.519, 6.834], [3.779, 4.443, 13.034], [11.976, 5.21, 11.397], [8.135, 6.427, 6.891], [9.592, 8.329, 10.588], [13.355, 11.745, 6.225], [4.924, 0.853, 7.736], [8.635, 0.765, 8.825], [4.797, 3.545, 4.641], [0.657, 4.311, 10.217], [10.734, 11.392, 8.989], [1.245, 5.66, 6.626], [11.252, 3.632, 7.39], [1.988, 10.935, 11.604], [4.681, 13.387, 3.734], [0.669, 7.107, 13.174], [5.866, 10.044, 11.861], [10.592, 0.0, 12.503], [3.939, 8.012, 0.55], [3.223, 3.55, 9.031], [2.361, 2.066, 1.641], [11.988, 7.927, 5.829], [13.71, 8.535, 9.295], [9.027, 12.785, 4.863]]}}, "run_times": ["melt and quench on a learned NEP in LAMMPS, and an anneal on PET-MAD-S 1.6, 6 runs (100 atoms): 924 to 1,531 s each on 4 vCPUs (AMD EPYC, Intel Xeon).", "r²SCAN+rVV10 relaxation in VASP, 6 runs (100 atoms): 394 to 1,785 s each on 16 vCPUs (AMD EPYC).", "r²SCAN response to a field in VASP, with no result: 99 s on 16 vCPUs (AMD EPYC).", "r²SCAN+rVV10 elastic constants in VASP, 6 runs (100 atoms): 879 to 1,251 s each on 16 vCPUs (AMD EPYC, Intel Xeon).", "HSE06 levels in VASP, 4 runs (100 atoms): 177 to 240 s each on 16 vCPUs (AMD EPYC).", "r²SCAN optical spectrum in VASP, 4 runs (100 atoms): 250 to 822 s each on 16 vCPUs (AMD EPYC, Intel Xeon).", "r²SCAN response to a field in VASP, 3 runs (100 atoms): 1,194 to 2,294 s each on 16 vCPUs (AMD EPYC, Intel Xeon).", "r²SCAN+rVV10 force constants in VASP, 3 runs (100 atoms): 390 to 795 s each on 16 vCPUs (AMD EPYC, Intel Xeon)."]}